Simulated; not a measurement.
{"material": "amorphous Sb₃₅Ge₂₆Se₃₉", "nominal_atomic_percent": {"Ge": 26.0, "Sb": 35.0, "Se": 39.0}, "how_its_cells_were_made": "A learned potential (a NEP) cooled 6 melts of about 100 atoms (starting temperature 1200 K) at 0.7 K/ps, under 0.3 GPa, and another, PET-MAD, annealed them. VASP, in r²SCAN+rVV10 without spin, then relaxed each glass's atoms and volume at 0 K. The melts were cooled under a load, which was chosen to bring six trial glasses near their measured densities. So fast a quench leaves more disorder than a real glass has, and the composition may really crystallise or unmix.", "cell": "Number 4 of 6. One cell's values scatter about the glass's.", "atoms_in_the_cell": {"Ge": 27, "Sb": 36, "Se": 40}, "structure": {"method": "A learned potential's quench, last relaxed in r²SCAN+rVV10 by our DFT code.", "cubic_cell_side_angstrom": 14.411, "positions_angstrom": {"Ge": [[13.7, 13.91, 6.05], [4.05, 11.42, 11.48], [11.97, 11.07, 10.5], [7.51, 7.91, 13.73], [4.55, 8.66, 9.33], [12.02, 8.13, 7.64], [12.8, 11.18, 4.33], [5.73, 3.64, 14.28], [9.34, 3.41, 9.56], [12.68, 2.76, 7.63], [13.96, 9.23, 5.21], [12.79, 3.4, 5.24], [3.53, 1.63, 10.88], [3.79, 0.99, 5.11], [5.12, 5.27, 12.47], [12.4, 7.33, 5.33], [8.61, 4.68, 12.75], [11.77, 6.26, 9.25], [5.79, 11.74, 8.42], [0.29, 7.11, 0.51], [1.71, 13.92, 12.91], [1.74, 12.45, 3.97], [6.62, 13.87, 6.93], [4.15, 0.41, 13.04], [0.21, 11.85, 12.45], [6.87, 10.39, 1.29], [11.44, 14.07, 9.13]], "Sb": [[10.05, 12.78, 1.89], [13.17, 3.49, 1.69], [8.41, 13.95, 9.19], [4.02, 7.52, 13.43], [10.27, 4.1, 4.4], [1.69, 4.34, 13.32], [1.07, 5.87, 7.84], [5.71, 2.99, 3.73], [6.51, 7.01, 4.75], [14.39, 5.53, 5.19], [3.24, 4.29, 10.85], [10.41, 12.64, 12.13], [5.25, 9.56, 5.44], [10.93, 7.33, 11.56], [7.42, 3.68, 6.01], [12.23, 12.48, 14.36], [6.59, 13.55, 13.57], [13.87, 2.51, 13.4], [6.18, 13.52, 3.27], [14.32, 6.42, 12.38], [1.85, 8.49, 4.01], [3.5, 4.22, 7.34], [2.1, 7.92, 11.27], [2.65, 5.97, 1.15], [3.62, 4.82, 4.49], [10.97, 0.57, 3.62], [10.36, 6.94, 3.66], [11.87, 9.65, 0.43], [10.4, 10.09, 8.52], [6.03, 5.85, 7.36], [10.38, 2.82, 1.84], [13.67, 4.36, 9.53], [13.81, 1.26, 3.97], [5.78, 1.89, 7.63], [3.53, 0.22, 8.59], [7.09, 1.97, 10.17]], "Se": [[6.22, 4.82, 1.86], [14.1, 12.03, 10.04], [11.73, 12.48, 6.06], [2.06, 1.51, 6.89], [7.56, 0.3, 1.3], [14.15, 9.28, 7.59], [12.73, 6.06, 1.43], [2.03, 3.42, 3.11], [1.14, 12.33, 6.26], [2.57, 0.1, 3.18], [9.12, 6.09, 0.12], [3.04, 10.65, 3.12], [14.41, 9.39, 1.15], [12.71, 9.24, 11.95], [3.06, 8.35, 6.32], [7.42, 11.21, 3.45], [7.74, 2.61, 13.52], [1.17, 1.03, 11.1], [0.55, 0.64, 0.35], [4.49, 13.15, 5.83], [13.73, 0.62, 8.21], [2.13, 10.21, 12.65], [8.84, 7.83, 5.58], [9.16, 8.85, 10.42], [3.44, 10.94, 9.04], [7.11, 5.66, 11.15], [5.61, 9.49, 11.41], [5.12, 11.77, 0.36], [8.67, 10.21, 14.18], [6.57, 9.46, 7.75], [10.93, 10.44, 3.05], [6.28, 8.16, 1.58], [3.94, 2.14, 0.34], [9.69, 5.41, 8.28], [7.96, 14.4, 4.97], [7.17, 12.07, 10.42], [10.55, 3.81, 11.61], [11.68, 0.4, 11.44], [14.07, 12.48, 2.77], [10.45, 1.84, 8.05]]}}, "density": {"method": "The volume that VASP's r²SCAN+rVV10 gave after the learned potential's quench.", "known_error": "It was about 4% under the measured density in 32 chalcogenide glasses and films.", "g_per_cm3": 5.27}, "thermal_conductivity": {"method": "Calculated by the harmonic theory of Allen and Feldman, in r²SCAN+rVV10 without spin, by our plane-wave PAW DFT code. That relaxed the cell's atoms again at its volume, to 0.003 eV/Å, and found its force constants by perturbation theory, at 300 eV and Γ. They were interpolated to 4×4×4 wavevectors. The long-ranged forces of the Born charges are left out in this cell, where the filled and empty levels at that k-point, which may be a defect's, lie within 0.5 eV, and the levels there are smeared by 0.05 eV. A mode's diffusivity sums its couplings to the others by the heat flux, and we gave that sum's delta function a Gaussian's standard deviation of 0.37 meV, which is four spacings of the lower half of the modes. The modes have Bose–Einstein statistics, and the structure is frozen at every temperature. Anharmonicity, the long free paths of sound waves, any electrons' heat and a film's interfaces are left out.", "known_error": "It usually reads low, and it failed its check on changes. For about 35 chalcogenide glasses and films at room temperature, it gave a median of about 0.75 of the measured value, and 0.6 to 1.15 for eight in ten. Most bulk selenides read about 0.7, as did Ge₂Sb₂Te₅, the best-measured film, while one laboratory's films and two Te-rich glasses mostly read high. It followed the changes among bulk Ge–Ga–Se glasses, but among like tellurides it did worse than assuming none. Other temperatures are unchecked, and many such glasses soften or crystallise below 600 K.", "at_300_k_w_per_m_k": 0.159, "along_x_y_and_z_at_300_k_w_per_m_k": [0.151, 0.182, 0.144], "by_temperature_w_per_m_k": {"100 K": 0.147, "150 K": 0.154, "200 K": 0.157, "250 K": 0.158, "300 K": 0.159, "400 K": 0.16, "500 K": 0.16, "600 K": 0.16}}, "run_times": ["r²SCAN+rVV10 relaxation, perturbation theory and Allen–Feldman sums in our DFT code (103 atoms): 1,100 s on 16 vCPUs (AMD EPYC)."]}